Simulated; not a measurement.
{"formula": "Cu2GaSe3", "space_group": "Cc", "property": "band gap", "method": {"name": "HSE06, without phonons or spin–orbit coupling", "program": "dft", "known_error": "In our tests HSE06 closed several narrow gaps, of up to 0.3 eV, and an optical one of 0.75 eV. A zero can also be false where the real crystal has a lower symmetry."}, "notes": ["The calculation keeps the crystal's symmetry, so it could miss a gap that needs orbitals or charges to order, or atoms to pair."], "structure": {"cell": {"a": 6.812, "b": 11.785, "c": 6.746, "beta": 109.51}, "sites": [["Cu", "4a", 0, 0.0832, 0], ["Cu", "4a", 0.0103, 0.2496, 0.5022], ["Ga", "4a", 0.015, 0.4138, 0.0114], ["Se", "4a", 0.3779, 0.0847, 0.1259], ["Se", "4a", 0.3806, 0.2529, 0.6288], ["Se", "4a", 0.3891, 0.4159, 0.1278]], "relaxed_in": "r²SCAN", "starting_structure": "a calculated one from the Open Quantum Materials Database"}, "values": {"band_gap_eV": 0.0}, "ground_state": {"method": "r²SCAN", "program": "dft", "energy_above_hull_meV_per_atom": 0, "band_gap_eV": 0.0, "magnetic_order": "none"}, "run_times": {"this_property": ["HSE06 single point with band energies (12 atoms, 4×4×4 k-mesh, bands at 6 k-points): 87 s on 16 vCPUs (Intel Xeon).", "HSE06 single point (12 atoms, 4×4×4 k-mesh): 42 s on 16 vCPUs (AMD EPYC).", "Together these used 34 vCPU-minutes."]}}